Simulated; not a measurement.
{"formula": "Ba2ScTaO6", "space_group": "Fm-3m", "property": "Bader charges", "method": {"name": "r²SCAN, with Bader's analysis of the density", "program": "our DFT code", "known_error": "In our tests on over 100 crystals, our DFT code's and VASP's mean charges of an element differed by 0.01 e in the median, and by about 0.3 e at most, in perchlorates, where our DFT code's match a calculation with all the electrons."}, "notes": ["A Bader charge is not an oxidation state: in a salt it's usually smaller, and in an alloy it also counts how the atoms share the space.", "Our own script averages the atoms' charges, and gives any maximum of the density on a bond between two like atoms of a non-metal or metalloid to those atoms.", "The values leave out spin–orbit coupling.", "The remaining notes are on the crystal's structure and ground state.", "In a wide-gap oxide of Ti, V, Nb, Ta, Mo or W, the gap in r²SCAN is typically 0 to 15% below the measured edge of absorption, by our tests."], "values": {"mean_charges_e": {"Ba": 1.58, "Sc": 2.11, "Ta": 2.98, "O": -1.37}, "mean_basin_volumes_Å3": {"Ba": 21.6, "Sc": 8.3, "Ta": 8.9, "O": 13.2}}, "structure": {"cell": {"a": 8.237}, "sites": [["Ba", "8c", 0.25, 0.25, 0.25], ["Sc", "4a", 0, 0, 0], ["Ta", "4b", 0.5, 0.5, 0.5], ["O", "24e", 0.2574, 0, 0]], "relaxed_in": "r²SCAN", "starting_structure": "a calculated one from the Materials Project"}, "ground_state": {"method": "r²SCAN", "program": "our DFT code", "energy_above_hull_meV_per_atom": 0, "magnetic_order": "none"}, "run_times": {"this_property": ["Our DFT code, r²SCAN single point with Bader charges (10 atoms, 7×7×7 k-mesh): 10 s on 4 vCPUs (Intel Xeon)."]}}